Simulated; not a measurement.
{"series": "added HCl (1 for each (1×1) cell), on bare (110) faces of the class: compound semiconductor", "what_changes": "the material, and with it the slab's cell and thickness", "about": "These values are gathered from the members' own records, and the series may have further members that aren't given here. A pair of members is compared in the methods that have both. The methods disagree on it if two put it in opposite orders, each by more than any stated margin, and it's otherwise too close to tell if one is within that margin. Signs are counted likewise. A percentage is null where the mean size is within the margin. Agreement between methods doesn't show that they're right.", "quantities": [{"quantity": "the mean energy of HCl(g) → HCl(surface, split or whole), in eV", "methods_and_checks": ["r²SCAN+rVV10, on the lowest structures that a search on learned potentials and DFT's relaxations found. A mean or a change counts from the starting surface. RPBE, rev-vdW-DF2 and HSE06 are single points on the r²SCAN+rVV10 structures and lattice, and of those only rev-vdW-DF2 has dispersion. The cell keeps the untreated lattice, so a modified layer can be strained. Energies have no zero-point, thermal or spin–orbit terms, and none is a barrier. Against measurements, r²SCAN+rVV10 overbound atoms on metals by a mean 12% of their bonds (28% for halogens), where RPBE erred by 5%, and its shifts of levels were off by 38%. Both missed our marks. No binding energy was checked on a semiconductor."], "members": [{"member": "bare GaAs(110), at 4.4 per nm²", "note": "The added atoms lie on the surface, and break none of its back bonds. Still whole: 0 of the 6 HCl.", "r²SCAN+rVV10": -1.5, "RPBE": -0.81, "rev-vdW-DF2": -1.25, "HSE06": -1.22}, {"member": "bare InP(110), at 4.1 per nm²", "note": "The added atoms lie on the surface, and break none of its back bonds. Still whole: 0 of the 6 HCl.", "r²SCAN+rVV10": -1.72, "RPBE": -1.12, "rev-vdW-DF2": -1.51, "HSE06": -1.47}], "agreement": {"margin": 0.03, "all methods": {"on_each_member's_sign": {"agree": 2, "disagree": 0}, "on_each_pair's_order": {"agree": 1, "disagree": 0}}, "RPBE against r²SCAN+rVV10": {"on_each_member's_sign": {"agree": 2, "disagree": 0}, "on_each_pair's_order": {"agree": 1, "disagree": 0}, "mean_difference": 0.645, "mean_absolute_difference_as_percent_of_the_mean_size": 40.1, "mean_absolute_difference_in_changes_between_members_as_percent_of_their_mean_size": 40.9}, "rev-vdW-DF2 against r²SCAN+rVV10": {"on_each_member's_sign": {"agree": 2, "disagree": 0}, "on_each_pair's_order": {"agree": 1, "disagree": 0}, "mean_difference": 0.23, "mean_absolute_difference_as_percent_of_the_mean_size": 14.3, "mean_absolute_difference_in_changes_between_members_as_percent_of_their_mean_size": 18.2}, "HSE06 against r²SCAN+rVV10": {"on_each_member's_sign": {"agree": 2, "disagree": 0}, "on_each_pair's_order": {"agree": 1, "disagree": 0}, "mean_difference": 0.265, "mean_absolute_difference_as_percent_of_the_mean_size": 16.5, "mean_absolute_difference_in_changes_between_members_as_percent_of_their_mean_size": 13.6}}}, {"quantity": "the rise of the vacuum level over the slab's inside, in eV", "methods_and_checks": ["r²SCAN+rVV10, on the lowest structures that a search on learned potentials and DFT's relaxations found. A mean or a change counts from the starting surface. RPBE, rev-vdW-DF2 and HSE06 are single points on the r²SCAN+rVV10 structures and lattice, and of those only rev-vdW-DF2 has dispersion. The cell keeps the untreated lattice, so a modified layer can be strained. Energies have no zero-point, thermal or spin–orbit terms, and none is a barrier. Against measurements, r²SCAN+rVV10 overbound atoms on metals by a mean 12% of their bonds (28% for halogens), where RPBE erred by 5%, and its shifts of levels were off by 38%. Both missed our marks. No binding energy was checked on a semiconductor."], "members": [{"member": "bare GaAs(110), at 4.4 per nm²", "r²SCAN+rVV10": 1.03, "RPBE": 1.09, "rev-vdW-DF2": 1.06, "HSE06": 1.11}, {"member": "bare InP(110), at 4.1 per nm²", "r²SCAN+rVV10": 1.18, "RPBE": 1.21, "rev-vdW-DF2": 1.19, "HSE06": 1.26}], "agreement": {"margin": 0.03, "all methods": {"on_each_member's_sign": {"agree": 2, "disagree": 0}, "on_each_pair's_order": {"agree": 1, "disagree": 0}}, "RPBE against r²SCAN+rVV10": {"on_each_member's_sign": {"agree": 2, "disagree": 0}, "on_each_pair's_order": {"agree": 1, "disagree": 0}, "mean_difference": 0.045, "mean_absolute_difference_as_percent_of_the_mean_size": 4.1, "mean_absolute_difference_in_changes_between_members_as_percent_of_their_mean_size": 20.0}, "rev-vdW-DF2 against r²SCAN+rVV10": {"on_each_member's_sign": {"agree": 2, "disagree": 0}, "on_each_pair's_order": {"agree": 1, "disagree": 0}, "mean_difference": 0.02, "mean_absolute_difference_as_percent_of_the_mean_size": 1.8, "mean_absolute_difference_in_changes_between_members_as_percent_of_their_mean_size": 13.3}, "HSE06 against r²SCAN+rVV10": {"on_each_member's_sign": {"agree": 2, "disagree": 0}, "on_each_pair's_order": {"agree": 1, "disagree": 0}, "mean_difference": 0.08, "mean_absolute_difference_as_percent_of_the_mean_size": 7.2, "mean_absolute_difference_in_changes_between_members_as_percent_of_their_mean_size": 0.0}}}]}